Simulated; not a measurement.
{"formula": "KPtAgH6", "space_group": "P312", "property": "Bader charges", "method": {"name": "r²SCAN, with Bader's analysis of the density", "program": "our DFT code", "known_error": "In our tests on over 100 crystals, our DFT code's and VASP's mean charges of an element differed by 0.01 e in the median, and by about 0.3 e at most, in perchlorates, where our DFT code's match a calculation with all the electrons."}, "notes": ["A Bader charge is not an oxidation state: in a salt it's usually smaller, and in an alloy it also counts how the atoms share the space.", "Our own script averages the atoms' charges, and gives any maximum of the density on a bond between two like atoms of a non-metal or metalloid to those atoms.", "The values leave out spin–orbit coupling.", "The remaining notes are on the crystal's structure and ground state.", "The gap in r²SCAN is typically 20 to 30% too narrow, by our tests."], "values": {"mean_charges_e": {"K": 0.85, "Pt": 0.15, "Ag": 0.41, "H": -0.24}, "mean_basin_volumes_Å3": {"K": 22.7, "Pt": 21.8, "Ag": 22.6, "H": 8.5}}, "structure": {"cell": {"a": 5.047, "c": 5.409}, "sites": [["K", "1a", 0, 0, 0], ["Pt", "1d", "1/3", "2/3", 0.5], ["Ag", "1f", "2/3", "1/3", 0.5], ["H", "6l", 0.0627, 0.4072, 0.3221]], "relaxed_in": "r²SCAN", "starting_structure": "a calculated one from the Alexandria database"}, "ground_state": {"method": "r²SCAN", "program": "our DFT code", "energy_above_hull_meV_per_atom": 49, "magnetic_order": "none"}, "run_times": {"this_property": ["Our DFT code, r²SCAN single point with Bader charges (9 atoms, 448 k-points): 24 s on 4 vCPUs (Intel Xeon)."]}}